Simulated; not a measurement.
{"formula": "LaNiRh2B", "space_group": "P4/mmm", "property": "relaxed structure and formation energy", "method": {"name": "r²SCAN", "program": "dft", "known_error": "On alloys and other crystals with few anions or none in our tests, it missed measured formation enthalpies by 0.05 eV per atom and volumes by 1.5% on average. Its competing phases and elements may have used one too. Put on one zero, their energies agreed within 0.13 meV per atom in nine of ten, but about one magnetic run in fifty ended in another state."}, "notes": ["A learned potential took the relaxation's first steps, and DFT finished it. No distortion of lower symmetry was looked for, except any that an order of spins or orbitals brings, so the crystal may be unstable against one.", "The hull is built from a list of measured and predicted phases of these elements, in the same method. Most of those were relaxed by a learned potential and then loosely by DFT, which in a few left the potential's cell as it was.", "In our tests the cohesive energies of 22 transition metals missed by 0.4 eV per atom on average, and a compound carries its elements' errors in proportion.", "The states at the Fermi level are averaged over about 0.1 eV.", "Our list of phases has no other structure of this formula, so none was compared."], "structure": {"cell": {"a": 4.263, "c": 4.08}, "sites": [["La", "1a", 0, 0, 0], ["Ni", "1c", 0.5, 0.5, 0], ["Rh", "2e", 0, 0.5, 0.5], ["B", "1d", 0.5, 0.5, 0.5]], "relaxed_in": "r²SCAN", "before_relaxation": {"source": "a calculated one from the Alexandria database", "space_group": "P4/mmm", "cell": {"a": 4.291, "c": 4.11}, "sites": [["La", "1a", 0, 0, 0], ["Ni", "1c", 0.5, 0.5, 0], ["Rh", "2e", 0, 0.5, 0.5], ["B", "1d", 0.5, 0.5, 0.5]]}}, "values": {"formation_energy_eV_per_atom": -0.619, "energy_above_hull_meV_per_atom": 21, "cohesive_energy_eV_per_atom": 5.75, "band_gap_eV": 0.0, "states_at_fermi_level_per_eV_per_atom": 0.13, "unenhanced_sommerfeld_coefficient_mJ_per_K2_per_mol_of_atoms": 0.32, "density_g_per_cm3": 9.28, "volume_Å3_per_atom": 14.83, "magnetic_order": "none", "dimensions_of_bonding": 3, "is_polar": false, "nearest_neighbours_Å": {"Ni–B": 2.04, "Rh–B": 2.13, "La–Rh": 2.95}, "neighbours": {"La": "8 Rh at 2.95 Å and 4 Ni at 3.01 Å [cuboctahedron]", "Ni": "2 B at 2.04 Å (180° apart), 8 Rh at 2.95 Å and 4 La at 3.01 Å", "Rh": "2 B at 2.13 Å (180° apart), 4 La at 2.95 Å, 4 Ni at 2.95 Å and 4 Rh at 3.01 Å", "B": "2 Ni at 2.04 Å and 4 Rh at 2.13 Å [BNi₂Rh₄ octahedron]"}, "lowest_mixture_of_other_formulas": [{"formula": "LaRh3B", "space_group": "Pm-3m", "share_of_atoms": 0.5, "formation_energy_eV_per_atom": -0.733, "structure_is_from": "the Materials Project"}, {"formula": "LaNi12B6", "space_group": "Cmc2_1", "share_of_atoms": 0.317, "formation_energy_eV_per_atom": -0.407, "structure_is_from": "the Materials Project"}, {"formula": "LaRh", "space_group": "P6_3/mmc", "share_of_atoms": 0.133, "formation_energy_eV_per_atom": -0.812, "structure_is_from": "Alexandria"}, {"formula": "LaRh2", "space_group": "Fd-3m", "share_of_atoms": 0.05, "formation_energy_eV_per_atom": -0.731, "structure_is_from": "the Materials Project"}], "energy_above_that_mixture_meV_per_atom": 21}, "notes_on_the_results": {"notes": ["The formation energy is relative to double hcp La, ferromagnetic fcc Ni, fcc Rh and α-rhombohedral B.", "No lower state came from starting with parallel spins.", "Its electrons could fill whole bands, but these overlap the next by at least 1.71 eV."]}, "run_times": {"relaxation_and_ground_state": ["The learned potential PET-OMat, first guess at the structure, which DFT may not use (5 atoms): 10 s on 4 vCPUs (AMD EPYC).", "r²SCAN single point, 5 runs (5 atoms): from 5 s (384 k-points, light settings) to 9 s (1,152 k-points) on 4 vCPUs (AMD EPYC), summing to 38 s.", "r²SCAN relaxation (5 atoms, 490 k-points, 4 steps): 13 s on 4 vCPUs (AMD EPYC).", "r²SCAN single point with band energies (5 atoms, 588 k-points, bands at 270 k-points): 12 s on 4 vCPUs (AMD EPYC).", "Together these used 4.9 vCPU-minutes."]}}